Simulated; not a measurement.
{"formula": "W0.5Cr0.5", "space_group": "Im-3m", "property": "random alloy", "of": {"alloy": "W1-xCrx", "x": 0.5}, "method": {"name": "r²SCAN on a special quasirandom cell of 60 atoms, at 0 K and without the entropy of mixing", "program": "The DFT code, and icet 4.0 for the arrangement", "known_error": "In our tests on six alloys of two metals, the mixing energy missed the measured or fitted one by 17 meV per atom on average, and by 48 in Cu–Au; but only one of those (Fe–V) had Cr, Fe or Co, and in other tests the formation energies of several compounds of these metals were 100 to 200 meV per atom off."}, "notes": ["The cell's spins were started in the antiferromagnetic order that was found for Cr. No other start was tried, so a lower state may exist, and a real alloy's spins may be disordered. The mixing energy is taken from each end member's own lowest state, which for W has no moments.", "In our tests on metals, r²SCAN made strong magnets' moments 14% too large on average, and gave moments to many that have no magnetic order, which can also shift a mixing energy.", "Spin–orbit coupling is left out, though it is strong on W, and can change or remove the moments, and with them the order and any gap.", "The distances are means over each shared site's 8 nearest atoms.", "The formation energy is relative to bcc W and antiferromagnetic bcc Cr.", "r²SCAN puts the magnetic metals Cr, Fe and Co too low in energy beside many of their compounds, so one that has been made can seem unstable, most of all where that element is among its competing phases. In our tests, the formation energies of CoSb, Co₂P, Zr₂Co, HfCo₂, FeGe, FeSi and Cr₃Si lay about 0.1 to 0.2 eV per atom above measured ones, but those of Pt's alloys with Cr or Fe (CrPt₃, FePt, FePt₃ and Fe₃Pt) lay about as far below."], "values": {"mixing_energy_meV_per_atom": 167.6, "interaction_parameter_eV_per_shared_site": 0.67, "formation_energy_eV_per_atom": 0.168, "net_spin_moment_μB_per_atom": null, "mean_sizes_of_spin_moments_in_atomic_spheres_μB": {"W": 0.44, "Cr": 1.89}, "density_g_per_cm3": 13.71, "volume_Å3_per_atom": 14.28, "volume_above_vegards_law_percent": -0.8, "mean_nearest_neighbour_distances_Å": {"W–W": 2.67, "W–Cr": 2.64, "Cr–Cr": 2.63}}, "structure": {"cell": {"a": 3.057}, "sites": [[{"W": 0.5, "Cr": 0.5}, "2a", 0, 0, 0]], "relaxed_in": "r²SCAN", "starting_structure": "one between the relaxed W and Cr, both begun in the structure of W, which is a measured one from the Crystallography Open Database"}, "ground_state": {"method": "r²SCAN", "program": "dft", "energy_above_hull_meV_per_atom": 168}, "notes_on_the_results": {"notes": ["The mixing energy takes the end members on their usual meshes, and would be 166.8 meV per atom with them on the cell's own k-points. In our tests on small cells of metals, the k-points left errors of up to 4 meV per atom in the mixing energy.", "The cell's net moment of 0.01 μB per atom doesn't count as a value, since it depends on how this one arrangement shares the atoms between the two directions of spin.", "The structure is the supercell's average, in W's symmetry, and the atoms lie up to 0.06 Å from its sites. A learned potential took the relaxation's first steps, and DFT finished it.", "Another structure of this formula, one from Alexandria in space group Pm-3m, lies 23 meV per atom below the crystal. That structure has a formation energy of 0.144 eV per atom and 13.6 Å³ per atom, and is listed with 2 atoms in its primitive cell. On its own mesh of k-points, that structure's gap is zero in r²SCAN (a full calculation may find another magnetic order, and a gap that differs by about 1 eV)."]}, "run_times": {"this_property": ["r²SCAN single point, 22 runs: from 1 s (1 atom, 9×9×9 k-mesh, spin-polarised) to 28 s (4 atoms, 2,000 k-points, spin-polarised, light settings) on 4 vCPUs, summing to 2.6 min.", "r²SCAN single point (60 atoms, 120 k-points, spin-polarised): 36 min on 32 vCPUs (Intel Xeon).", "r²SCAN single point (2 atoms, 3,600 k-points, spin-polarised): 26 s on 16 vCPUs (AMD EPYC).", "r²SCAN relaxation, 6 runs: from 4 s (1 atom, 18×18×18 k-mesh, 4 steps) to 21 s (2 atoms, 8,788 k-points, spin-polarised, 5 steps) on 4 vCPUs, summing to 70 s.", "r²SCAN relaxation (60 atoms, 48 k-points, spin-polarised, 6 steps): 59 min on 16 vCPUs (AMD EPYC).", "r²SCAN single point with band energies, 4 runs: from 2 s (1 atom, 14×14×14 k-mesh, bands at 413 k-points) to 15 s (2 atoms, 8,788 k-points, bands at 819 k-points, spin-polarised) on 4 vCPUs (AMD EPYC), summing to 31 s.", "r²SCAN single point with density of states (1 atom, 21×21×21 k-mesh): 2 s on 4 vCPUs (Intel Xeon 6975P-C).", "r²SCAN+SOC single point with density of states (1 atom, 21×21×21 k-mesh): 7 s on 4 vCPUs (AMD EPYC 9R45).", "The learned potential PET-OMat, first guess at the structure, which DFT may not use (1 atom): 10 s on 4 vCPUs (AMD EPYC).", "The learned potential PET-OMat, relaxations of the shaken end members, with the choice of their supercell (60 atoms): 23 s on 4 vCPUs (AMD EPYC).", "icet and the learned potential PET-OMat, search for a special quasirandom structure, and its relaxation to start DFT from (60 atoms): 22 s on 4 vCPUs (AMD EPYC).", "Together these used 35 vCPU-hours.", "Of these, the runs added for a random alloy's supercell used 35 vCPU-hours.", "Its runs, timed or not, include those on its pure end members."]}}